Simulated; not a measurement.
{"formula": "BaGa2As2O7", "space_group": "R32", "property": "dielectric response", "method": {"name": "r²SCAN perturbation theory, at 0 K", "program": "dft", "known_error": "In our tests against measurements, in r²SCAN, electronic permittivities of main-group and closed-shell compounds were typically 4% too high (65 crystals), and static ones under 20 were 4% off (85, mostly measured at room temperature)."}, "notes": ["The indices and the reflectance, at normal incidence, hold well below the gap and above the vibrations, and the polarisability is by Clausius and Mossotti's relation. A single permittivity is a mean over directions, and the single index and the reflectance follow from the mean electronic permittivity. The principal indices are listed lowest first, and the birefringence is their spread.", "Tensors have x along a and y in the plane of a and b, and a Born tensor is that of the atom at its site's listed position, with a row for each direction of the field. An element's sites are numbered in the structure's order.", "The listed frequencies are harmonic, at Γ and transverse, with each degenerate set given once. Stability away from Γ wasn't calculated.", "The static permittivity is for a cell that keeps its shape, so it leaves out any part from a piezoelectric strain.", "The remaining notes are on the crystal's structure and ground state.", "The gap in r²SCAN is typically 20 to 30% too narrow, by our tests."], "values": {"static_permittivity": 9.88, "electronic_permittivity": 3.04, "ionic_permittivity": 6.84, "refractive_index": 1.74, "principal_refractive_indices": [1.684, 1.774, 1.774], "birefringence": 0.089, "reflectance_below_the_gap": 0.074, "electronic_polarisability_Å3_per_formula_unit": 20.1, "static_permittivity_tensor": [[11.9, 0, 0], [0, 11.9, 0], [0, 0, 5.79]], "electronic_permittivity_tensor": [[3.15, 0, 0], [0, 3.15, 0], [0, 0, 2.84]], "born_charges_e": [{"site": "Ba", "mean": 2.72, "tensor": [[2.61, 0, 0], [0, 2.61, 0], [0, 0, 2.95]]}, {"site": "Ga", "mean": 2.83, "tensor": [[2.95, -0.25, 0], [0.25, 2.95, 0], [0, 0, 2.59]]}, {"site": "As", "mean": 2.35, "tensor": [[2.75, -0.18, 0], [0.18, 2.75, 0], [0, 0, 1.56]]}, {"site": "O1", "mean": -1.85, "tensor": [[-1.39, 0, 0], [0, -1.39, 0], [0, 0, -2.76]]}, {"site": "O2", "mean": -1.87, "tensor": [[-2.69, -0.55, 0.78], [-0.54, -1.51, -0.02], [0.25, -0.26, -1.41]]}], "infrared_active_frequencies_cm-1": [44, 67, 88, 110, 158, 188, 201, 222, 289, 293, 517, 528, 555, 637, 638, 786, 962], "permittivity_that_each_adds": [1.03, 1.11, 1.74, 0.67, 0.0, 0.12, 0.24, 0.03, 0.24, 0.51, 0.06, 0.2, 0.23, 0.43, 0.18, 0.0, 0.05], "other_optical_frequencies_cm-1": [130, 224, 316, 621, 794], "highest_polar_longitudinal_frequency_cm-1": 989}, "structure": {"cell": {"a": 5.357, "c": 25.048}, "sites": [["Ba", "3a", 0, 0, 0], ["Ga", "6c", 0, 0, 0.4296], ["As", "6c", 0, 0, 0.2302], ["O", "3b", 0, 0, 0.5], ["O", "18f", 0.019, 0.5953, 0.9336]], "relaxed_in": "r²SCAN", "starting_structure": "a calculated one, made by putting other elements into a structure from the Materials Project or the Crystallography Open Database and relaxing it with the learned potential PET-OMat"}, "ground_state": {"method": "r²SCAN", "program": "dft", "energy_above_hull_meV_per_atom": 0, "magnetic_order": "none"}, "notes_on_the_results": {"notes": ["Of the 6.84 that the ions add to the mean permittivity, 1.74 comes from the vibration at 88 cm⁻¹ (kinetic energy 71% Ba and 12% O), 1.11 from that at 67 cm⁻¹ (72% O and 24% As) and 1.03 from that at 44 cm⁻¹ (43% O, 32% As and 25% Ga). The polar vibrations' mean frequency, weighted by what each adds and taken over inverse squares, is 80 cm⁻¹.", "The lowest optical vibration's kinetic energy is 43% O, 32% As and 25% Ga, and the highest one's 93% O."]}, "run_times": {"this_property": ["r²SCAN DFPT Γ-point phonons, permittivity and Born charges with their ground state (12 atoms, 49 k-points, further k-points of its own for the field's response): 27 s on 16 vCPUs (AMD EPYC)."]}}